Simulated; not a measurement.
{"formula": "Tc2O3F2", "space_group": "P-1", "property": "band gap", "method": {"name": "HSE06, without phonons or spin–orbit coupling", "program": "dft", "known_error": "In our one test on a magnet of a 4d or 5d metal HSE06's gap was about 2 eV wider than the measured one, and in 44 magnetic insulators of 3d metals it missed by 0.7 eV on average."}, "notes": ["Whether the gap is direct is judged in the zone of the magnetic cell, which is twice as large as the crystal's primitive cell and folds its bands.", "The remaining notes are on the crystal's structure and ground state.", "A non-collinear magnetic order, of which none was calculated, may be lower.", "r²SCAN can choose the wrong magnetic order, or give one to a crystal that really has none."], "values": {"band_gap_eV": 2.15, "gap_type": "indirect", "least_direct_gap_eV": 2.39}, "structure": {"cell": {"a": 4.903, "b": 5.47, "c": 6.702, "alpha": 103.04, "beta": 110.28, "gamma": 91.47}, "sites": [["Tc", "2i", 0.0804, 0.1764, 0.1799], ["Tc", "2i", 0.3925, 0.2896, 0.7944], ["O", "2i", 0.1672, -0.0172, 0.7225], ["O", "2i", 0.2359, 0.8565, 0.1102], ["O", "2i", 0.3721, 0.3633, 0.0866], ["F", "2i", 0.028, 0.4763, 0.7052], ["F", "2i", 0.3994, 0.2519, 0.4837]], "relaxed_in": "r²SCAN", "starting_structure": "a guess, made by putting other elements into another crystal's structure, and relaxing or resizing it with learned potentials"}, "ground_state": {"method": "r²SCAN", "program": "dft", "energy_above_hull_meV_per_atom": 19, "band_gap_eV": 0.78, "magnetic_order": "antiferromagnetic"}, "run_times": {"this_property": ["HSE06 single point with band energies (28 atoms, 24 k-points, bands at 6 k-points, spin-polarised): 1.7 min on 16 vCPUs (Intel Xeon)."]}}